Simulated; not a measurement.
{"formula": "LiTl3Zr2S6", "space_group": "C2/m", "property": "refractive index and optical absorption", "method": {"name": "r²SCAN by independent particles, moved to HSE06's gap, without excitons, local fields, phonons or spin–orbit coupling", "program": "dft", "known_error": "In our tests on 54 crystals with direct gaps over 1.2 eV, it missed the refractive index measured below the gap by 3% on average, while Abbe numbers were about a quarter too high, and absorption near the edge was often only half the measured."}, "notes": ["If p, d or f levels of Tl form a band edge, spin–orbit coupling mixes them, which can brighten a weak or forbidden transition, though not one that parity forbids, and can shrink the spread between polarisations.", "The onsets share the error of HSE06's gap. In our tests on 150 semiconductors to which it gave 1 to 4 eV, HSE06 missed the measured gap by 0.3 eV on average, and was up to about 1 eV too narrow in ionic ones.", "Coordinates of k are in the reciprocal axes of the conventional cell.", "The remaining notes are on the crystal's structure and ground state.", "The gap in r²SCAN is typically 20 to 30% too narrow, by our tests.", "With spin–orbit coupling a gap in r²SCAN is usually too narrow, so it needn't be nearer the real one than the gap without."], "caution": "Some of these results are doubtful; see the notes after them.", "structure": {"cell": {"a": 6.601, "b": 11.454, "c": 7.753, "beta": 106.16}, "sites": [["Li", "2a", 0, 0, 0], ["Tl", "2d", 0, 0.5, 0.5], ["Tl", "4h", 0, 0.1604, 0.5], ["Zr", "4g", 0, 0.3335, 0], ["S", "4i", 0.2856, 0, 0.813], ["S", "8j", 0.241, 0.1765, 0.1955]], "relaxed_in": "r²SCAN", "starting_structure": "a calculated one from the Alexandria database"}, "values": {"refractive_index_at_long_wavelengths": 2.88, "electronic_permittivity": 8.31, "refractive_index_at_589_nm": 3.32, "refractive_index_at_589_nm_by_polarisation": {"along a": 3.18, "along b": 3.2, "perpendicular to the ab plane": 3.57}, "birefringence_at_long_wavelengths": 0.195, "birefringence_at_589_nm": 0.385, "abbe_number": null, "onset_of_direct_absorption_at_1_per_μm_eV": 2.26, "onset_above_band_gap_eV": 0.75, "onset_of_direct_absorption_at_10_per_μm_eV": 2.74, "direct_absorption_at_589_nm_per_μm": 0.15, "efficiency_of_an_ideal_solar_cell_0.5_μm_thick_by_direct_absorption_percent": 11.3}, "ground_state": {"method": "r²SCAN", "program": "dft", "energy_above_hull_meV_per_atom": 9, "magnetic_order": "none"}, "notes_on_the_results": {"notes": ["Every transition is moved up by 0.40 eV, which makes the least direct gap 1.99 eV, as in HSE06. The band gap in HSE06 is 1.51 eV, and without phonons nothing is absorbed between the two.", "The transition across r²SCAN's least direct gap, at a point near k = (0, 0.13, 0.5), is weak: its Kane energy 2|p|²/m is 0.08 eV, as a mean over polarisations. The first transition at that point whose mean Kane energy is 1 eV or more lies 0.35 eV higher.", "Some polarisation reaches 1 per μm at 2.23 eV, and at 2.46 eV all of them do, a spread of 0.22 eV. The first polarisation lies at 33° from c and the last along a, 71° apart.", "Up to 9 eV, the mean ε₂, smoothed by 0.1 eV, has peaks of 11 at 3.8 eV and 12 at 5.7 eV.", "Light of 589 nm lies above the direct gap, so the index there is the real part of a complex one, which we haven't tested and which can change fast with the wavelength. The mean index rises by 0.4436 from 656 to 486 nm, for an Abbe number of 5.2, which doesn't count, since the crystal absorbs at or near those wavelengths.", "Sunlight (AM1.5G) offers 28.6 mA/cm² above the band gap of 1.51 eV, of which a film 500 nm thick on a mirror, with no reflection at its front, absorbs 10.4 by direct transitions. With only the radiative loss of a perfect absorber with that gap, a film's efficiency would be 11.3%. With so indirect a gap a real film also absorbs with a phonon's help, as silicon does, and could be far more efficient.", "Spin–orbit coupling, which is left out, narrows the least direct gap by 0.17 eV, and may move the onsets by as much. The absorption at 589 nm could then be much stronger."]}, "run_times": {"this_property": ["HSE06 single point with band energies (12 atoms, 4×4×4 k-mesh, bands at 2 k-points): 44 s on 16 vCPUs (Intel Xeon).", "r²SCAN single point with independent-particle optics (12 atoms, 80 k-points, 114 bands, k·p interpolation between the k-points): 49 s on 4 vCPUs (Intel Xeon).", "r²SCAN single point with independent-particle optics (12 atoms, 80 k-points, 1 k-point for the optics, 31 empty bands): 28 s on 4 vCPUs (Intel Xeon).", "Together these used 17 vCPU-minutes."]}}